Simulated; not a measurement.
{"formula": "ZnTa2N4", "space_group": "Fd-3m", "property": "phonon spectrum", "method": {"name": "harmonic phonons by finite displacements in r²SCAN", "program": "Our DFT code for the forces and phonopy 4.13 for the interpolation, with our own scripts for the force constants and sums", "known_error": "In our tests of r²SCAN, 11 of 136 crystals with a measured structure had an imaginary mode, and in 7 crystals whose lowest mode was at 20i to 73i cm⁻¹, VASP's lay within 9 cm⁻¹ of it."}, "notes": ["The force constants are from frozen waves at 3 distinct wavevectors, on a superlattice that is at least 12 Å across.", "The LO–TO splitting is from Born charges and ε∞ found by perturbation theory in our DFT code with r²SCAN.", "The zone's boundary is listed only where a wave doubles the cell.", "The dispersion's lines are in the reciprocal axes of the conventional cell, and run from Γ up to the wave that doubles the primitive cell. A point with * is interpolated, which is least sure for the lowest branches, and can make a real mode imaginary. At ζ = 0 the longitudinal modes have their shift for that direction.", "A negative frequency is an imaginary one.", "The values leave out spin–orbit coupling."], "caution": "Some of these results are doubtful; see the notes after them.", "values": {"has_imaginary_modes": true, "most_imaginary_frequency_cm-1": -149, "most_imaginary_at": "Γ", "highest_frequency_cm-1": 758, "optical_frequencies_at_gamma_cm-1": [-149, -149, -149, -54, -54, -54, 113, 113, 172, 172, 172, 174, 174, 174, 292, 292, 292, 332, 340, 340, 340, 485, 485, 485, 533, 533, 533, 541, 541, 541, 541, 562, 562, 562, 697, 717, 717, 717, 758], "frequencies_at_zone_boundary_cm-1": {"L": [-94, -94, -53, 78, 78, 104, 104, 108, 108, 147, 162, 174, 179, 179, 183, 183, 234, 269, 269, 300, 334, 423, 423, 442, 442, 480, 513, 513, 533, 533, 572, 572, 575, 577, 577, 607, 671, 678, 701, 701, 711, 731], "X": [-58, -58, 79, 79, 111, 111, 123, 123, 138, 138, 169, 169, 180, 180, 205, 205, 270, 270, 271, 271, 429, 429, 434, 434, 443, 443, 505, 505, 534, 534, 572, 572, 579, 579, 618, 618, 667, 667, 691, 691, 717, 717]}, "dispersion_cm-1": {"(ζ, 0, 0)": {"ζ = 0": [-149, -149, -54, -54, -54, 0, 0, 0, 113, 113, 139, 172, 172, 172, 174, 174, 263, 292, 292, 332, 340, 340, 340, 485, 485, 485, 497, 533, 533, 541, 541, 541, 541, 562, 562, 562, 627, 697, 717, 717, 717, 758], "ζ = 1/2*": [-83, -83, 23, 59, 59, 82, 82, 102, 112, 121, 146, 166, 166, 181, 194, 194, 259, 282, 282, 309, 369, 369, 375, 469, 469, 472, 497, 503, 533, 547, 553, 554, 554, 568, 568, 604, 655, 689, 705, 705, 722, 745], "ζ = 1": [-58, -58, 79, 79, 111, 111, 123, 123, 138, 138, 169, 169, 180, 180, 205, 205, 270, 270, 271, 271, 429, 429, 434, 434, 443, 443, 505, 505, 534, 534, 572, 572, 579, 579, 618, 618, 667, 667, 691, 691, 717, 717]}, "(ζ, ζ, 0)": {"ζ = 0": [-149, -149, -54, -54, -54, 0, 0, 0, 113, 113, 139, 172, 172, 172, 174, 174, 263, 292, 292, 332, 340, 340, 340, 485, 485, 485, 497, 533, 533, 541, 541, 541, 541, 562, 562, 562, 627, 697, 717, 717, 717, 758], "ζ = 1/2*": [-85, -23, 55, 65, 80, 98, 98, 116, 129, 146, 158, 167, 172, 182, 191, 207, 250, 274, 294, 327, 362, 375, 388, 438, 467, 470, 509, 517, 522, 534, 558, 562, 571, 585, 585, 605, 665, 680, 705, 707, 707, 733], "ζ = 1": [-58, -58, 79, 79, 111, 111, 123, 123, 138, 138, 169, 169, 180, 180, 205, 205, 270, 270, 271, 271, 429, 429, 434, 434, 443, 443, 505, 505, 534, 534, 572, 572, 579, 579, 618, 618, 667, 667, 691, 691, 717, 717]}, "(ζ, ζ, ζ)": {"ζ = 0": [-149, -149, -54, -54, -54, 0, 0, 0, 113, 113, 139, 172, 172, 172, 174, 174, 263, 292, 292, 332, 340, 340, 340, 485, 485, 485, 497, 533, 533, 541, 541, 541, 541, 562, 562, 562, 627, 697, 717, 717, 717, 758], "ζ = 1/4*": [-116, -116, -53, 39, 39, 64, 64, 107, 112, 112, 152, 162, 175, 175, 180, 180, 254, 283, 283, 316, 337, 372, 372, 469, 469, 482, 521, 521, 535, 535, 535, 553, 553, 576, 576, 579, 647, 692, 711, 711, 714, 749], "ζ = 1/2": [-94, -94, -53, 78, 78, 104, 104, 108, 108, 147, 162, 174, 179, 179, 183, 183, 234, 269, 269, 300, 334, 423, 423, 442, 442, 480, 513, 513, 533, 533, 572, 572, 575, 577, 577, 607, 671, 678, 701, 701, 711, 731]}}, "density_of_states": {"bin_width_cm-1": 40, "percent_of_modes": [1, 4, 9, 5, 12, 2, 5, 4, 2, 3, 4, 6, 5, 7, 10, 2, 4, 8, 2], "percent_imaginary": 5.2}, "mean_frequency_cm-1": null, "zero_point_energy_meV_per_atom": null, "vibrational_entropy_J_per_K_mol_atoms": null, "isochoric_heat_capacity_J_per_K_mol_atoms": null}, "structure": {"origin_choice": 2, "cell": {"a": 8.728}, "sites": [["Zn", "8a", 0.125, 0.125, 0.125], ["Ta", "16d", 0.5, 0.5, 0.5], ["N", "32e", 0.2609, 0.2609, 0.2609]], "relaxed_in": "r²SCAN", "starting_structure": "a calculated one from the Alexandria database"}, "ground_state": {"method": "r²SCAN", "program": "our DFT code", "energy_above_hull_meV_per_atom": 30, "magnetic_order": "none"}, "notes_on_the_results": {"notes": ["There are imaginary modes at 3 of the 3 wavevectors that were calculated. The lowest calculated mode is 149i cm⁻¹ at Γ. It has 53% of its kinetic energy on N and 44% on Ta. N moves furthest. So the crystal would distort at 0 K, unless zero-point motion prevents it. Heat can make such a structure stable, which harmonic phonons can't show.", "The optical frequencies at Γ are without the shift of the longitudinal modes, which takes none above the highest.", "The sums over the modes don't count as values, since they need every mode to be real. With every imaginary mode, which is 5.2% of all, taken as a real one of the same size, the sums over the zone give a mean frequency of 366 cm⁻¹, a zero-point energy of 68.1 meV per atom, and at 298 K an entropy of 21.4 and a heat capacity of 18.6 J/(K·mol of atoms). The lowest gap in the spectrum runs from 207 to 234 cm⁻¹.", "The remaining notes are on the crystal's structure and ground state.", "At its size, the gap in r²SCAN is typically 20 to 40% too narrow, by our tests, and can be under half the real one."]}, "run_times": {"this_property": ["Our DFT code, r²SCAN single point (14 atoms, 8×8×8 k-mesh): 12 s on 4 vCPUs (AMD EPYC).", "Our DFT code, r²SCAN single point, 14 runs: from 21 s (14 atoms, 8×8×8 k-mesh) to 93 s (28 atoms, 256 k-points) on 16 vCPUs (AMD EPYC), summing to 13 min.", "Our DFT code, r²SCAN DFPT permittivity and Born charges with their ground state (14 atoms, 6×6×6 k-mesh, 9×9×9 k-mesh for the density and further k-points of its own for the field's response): 17 s on 16 vCPUs (AMD EPYC).", "phonopy, phonon spectrum and thermal properties from given force constants (14 atoms): 3 s on 4 vCPUs (AMD EPYC).", "phonopy, phonon density of states from given force constants (14 atoms): 2 s on 4 vCPUs (AMD EPYC).", "phonopy, phonon dispersion from given force constants (14 atoms): 2 s on 4 vCPUs (AMD EPYC).", "Together these used 3.6 vCPU-hours."]}}